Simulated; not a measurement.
{"material": "A free film of non-polar orthorhombic (Pbcn) ZrO2 with (100) faces, 6 layers of cations thick, at its crystal's own lattice, with 2 × (H2O taken up) on each face of the cell", "series": ["A free film of ZrO2 with faces that come from the fluorite cube's {100}, 6 layers of cations thick, at its crystal's own lattice, with 2 × (H2O taken up) on each face of the cell. What changes is the phase and its face.", "A free film of non-polar orthorhombic (Pbcn) ZrO2 with (100) faces, 6 layers of cations thick, at its crystal's own lattice, with both faces ended alike. What changes is the ending.", "A free film of a compound in the phase non-polar orthorhombic (Pbcn) with (100) faces, 6 layers of cations thick, at its crystal's own lattice, with 2 × (H2O taken up) on each face of the cell. What changes is the compound.", "A free film of non-polar orthorhombic (Pbcn) ZrO2 with (100) faces, 6 layers of cations thick, at its crystal's own lattice, with n × (H2O taken up) on each face of the cell. What changes is the number n."], "method": "Plane-wave PAW DFT in VASP 6.6.1, with static nuclei and a 600 eV cutoff, on a neutral periodic film of Zr12O28H8 with 14 Å of vacuum and a dipole correction. It was cut from the crystal's r²SCAN+rVV10 structure (indexed on a cell of 5.029, 5.615 and 5.183 Å at 90.0°, 90.0° and 90.0°), with a face of 5.183 × 5.615 Å at 90.0°. Energies are on a 2×2 k-mesh that is shifted off Γ. Levels are on a 2×2 one with Γ, which can miss a band's edge, and so are HSE06's energies, as differences from r²SCAN+rVV10's. One-shot HSE06 is HSE06's energy and levels on r²SCAN+rVV10's orbitals, without self-consistency. There is no vibrational energy, substrate or electrode. The learned potential PET-MAD, with an electrostatic term of ours, relaxed 916 arrangements of a face on 2 cuts of the crystal, with the inside held, and then 64 whole films. It also relaxed 3 starts made from the forms that like films take at another thickness or strain, in a smaller cell or in a like compound. With steps from PET-MAD, r²SCAN+rVV10 relaxed 4 structures, and this is the lowest that keeps the phase. The others ended +0.07, +0.11 and +0.16 eV from it. No larger cell was searched, and no other phase unless this film or a like one fell into it. Every atom was free, with no symmetry. The other functionals' values are single points on that structure and on its crystal's. By our own marks, a film keeps its phase if at most a twentieth of its middle layers' bonds break, as few are new, and as vectors they lie within 0.35 Å of the crystal's on average. A bond that moves by over 1.2 Å counts as broken.", "known_errors": ["r²SCAN+rVV10's adsorption energies of water, with no vibrations, against 10 heats measured on oxides' powders: 39% off on average (our mark is 25%), and 10 are too large in size; the changes between them are 59% off (mark 50%), and 26 of 33 go the right way. This missed our marks.", "r²SCAN+rVV10's adsorption energies of water and ammonia, with no vibrations, against 6 from thermal desorption off single faces of TiO2 and MgO: 24% off on average (our mark is 25%), and 5 are too large in size; the changes between them are 40% off (mark 50%), and 6 of 6 go the right way. This met our marks.", "r²SCAN+rVV10's surface energies with water, against 7 measured on powders: 62% off on average (our mark is 25%), and 0 are too large in size; the changes between them are 92% off (mark 50%), and 13 of 17 go the right way. This missed our marks.", "The crystals' ionisation energies in HSE06, one-shot or self-consistent, against 9 from photoemission on oxides and GaN: 7% off on average (our mark is 10%), and 3 are too large in size; the changes between them are 71% off (mark 50%), and 24 of 27 go the right way. This missed our marks.", "A search with twice the effort, from another seed, found a lower form, by over 0.02 J/m², in 3 of 34 films with an ending or moved ions that keep their phase. The largest gain was 0.09 J/m², or 8% of their mean surface energy.", "The records give the forms so found, but a film with no such start may have missed as much.", "With hydrogen on the faces, the levels depend on which of several nearly tied arrangements is lowest. In 33 of our first 94 watered films with several forms, those within 0.1 eV of each other differed by over 0.5 eV in the vacuum's step, and by up to 1.9 eV, or 30% of an ionisation energy.", "In PBEsol, Quantum ESPRESSO's energies for each area differ from VASP's by 1.1% on average, in 82 of our bare films.", "On average over the 319 of our bare ZrO2 films that had both, one-shot HSE06 differs from self-consistent HSE06 by 0.2% in the energy for each area, +0.05 eV (+0.6%) in the ionisation energy and +0.12 eV (+2.4%) in the gap."], "doubts": ["Some of these results are doubtful; see the notes after them."], "thickness_at_the_crystal's_density_nm": 1.51, "r²SCAN+rVV10_phase": "Of the 36 bonds that its middle has as cut, it has broken 0, and it has made 0 new. As vectors they lie 0.15 Å from the crystal's. The coordination there is 5.7. So it keeps its phase.", "energies": {"about": "The film's energy over that of its crystal and the gases, for the area of its two faces, so it's their mean. The cell takes up 4 H2O, as free molecules at 0 K.", "surface_energy_J_per_m2": {"r²SCAN+rVV10": -0.141, "r²SCAN": -0.161, "PBEsol": -0.161, "LDA": -0.414, "one-shot HSE06": 0.028, "HSE06": 0.02}, "the_compound's_usual_phase": "monoclinic (P2₁/c)", "the_film's_energy_over_that_phase's_crystal_and_the_gases_meV_per_cation": {"r²SCAN+rVV10": 99.9, "r²SCAN": 77.1, "PBEsol": 110.7, "LDA": 72.8, "one-shot HSE06": 117.1, "HSE06": 118.1}, "its_own_crystal's_part_of_that_meV_per_cation": {"r²SCAN+rVV10": 142.5, "r²SCAN": 125.9, "PBEsol": 159.5, "LDA": 198.1, "one-shot HSE06": 108.6, "HSE06": 112.1}, "coverage": "6.87 × (H2O taken up) per nm²", "energy_of_the_change_from_the_bare_film_eV": {"for": "each (H2O taken up)", "r²SCAN+rVV10": -2.184, "r²SCAN": -2.009, "PBEsol": -1.862, "LDA": -2.315, "one-shot HSE06": -1.803, "HSE06": -1.8, "methods_agree_on_the_sign": "yes"}}, "r²SCAN+rVV10_stress": {"about": "The film's stress beyond its crystal's, as the mean of its two faces. It's positive where a face would shrink, and x is along the cell's first axis.", "surface_stress_N_per_m": {"xx": 3.47, "yy": 5.27, "xy": 0.0}}, "levels_eV": {"the_top's_vacuum_over_the_bottom's": {"r²SCAN+rVV10": 0.0, "r²SCAN": 0.0, "PBEsol": 0.0, "LDA": 0.0, "HSE06": 0.0}, "about_the_edges": "Against the vacuum beside each face. The film's own edges are its last filled and first empty levels, wherever in the film they lie. The crystal's edges are those of the bulk, placed by the mean potential at the middle layers' cations, so they leave out surface states and confinement.", "the_film's_own_edges": {"r²SCAN+rVV10": {"top": {"ionisation_energy": 6.14, "electron_affinity": 1.29}, "bottom": {"ionisation_energy": 6.13, "electron_affinity": 1.29}, "gap": 4.85}, "one-shot HSE06": {"top": {"ionisation_energy": 6.9, "electron_affinity": 0.76}, "bottom": {"ionisation_energy": 6.9, "electron_affinity": 0.75}, "gap": 6.15}, "HSE06": {"top": {"ionisation_energy": 6.85, "electron_affinity": 0.82}, "bottom": {"ionisation_energy": 6.85, "electron_affinity": 0.82}, "gap": 6.03}}, "the_crystal's_edges": {"r²SCAN+rVV10": {"top": {"ionisation_energy": 6.24, "electron_affinity": 1.16}, "bottom": {"ionisation_energy": 6.23, "electron_affinity": 1.15}, "gap": 5.08}, "one-shot HSE06": {"top": {"ionisation_energy": 6.99, "electron_affinity": 0.65}, "bottom": {"ionisation_energy": 6.99, "electron_affinity": 0.64}, "gap": 6.34}, "HSE06": {"top": {"ionisation_energy": 6.95, "electron_affinity": 0.7}, "bottom": {"ionisation_energy": 6.94, "electron_affinity": 0.7}, "gap": 6.25}}, "change_in_the_crystal's_ionisation_energy_from_the_bare_film_as_the_faces'_mean": {"r²SCAN+rVV10": -1.66, "one-shot HSE06": -1.66, "HSE06": -1.7, "methods_agree_on_the_sign": "yes"}}, "r²SCAN+rVV10_structure": {"about": "Coordinations are Hoppe's effective ones, with their weighted bond lengths. An anion's charge is Bader's, with its hydrogens'. A face's anions are those down to 1.2 Å under its outer layer of cations.", "space_group_within_0.05_A": "Pca2_1", "its_cut_leaves_two_like_faces": true, "the_crystal": {"coordination": 5.7, "bond_A": 2.096, "bader_charge_e": 2.69, "anions": ["8 O on 3 cations at 2.11 Å, -1.34 e"]}, "layers_of_cations_from_the_top": {"coordination": [6.1, 5.7, 5.7, 5.7, 5.7, 6.1], "bond_A": [2.154, 2.105, 2.102, 2.102, 2.105, 2.154], "bader_charge_e": [2.7, 2.68, 2.68, 2.68, 2.68, 2.7]}, "spacings_between_them_A": [2.584, 2.45, 2.557, 2.45, 2.584], "their_changes_from_the_crystal's_percent": [2.8, -2.6, 1.7, -2.5, 2.8], "each_face's_anions_and_any_foreign_ones_inside": {"top": ["2 O on 3 cations at 2.15 Å, -1.32 e", "4 OH on 2 cations at 2.26 Å, -0.70 e"], "bottom": ["2 O on 3 cations at 2.15 Å, -1.32 e", "4 OH on 2 cations at 2.26 Å, -0.70 e"]}, "cell_A": [[5.183, 0.0, 0.0], [0.0, 5.615, 0.0], [0.0, 0.0, 30.4]], "fractional_positions": {"H": "0.0291 0.0167 0.7691; 0.5291 0.9835 0.7691; 0.7128 0.2916 0.7480; 0.2128 0.7086 0.7480; 0.2129 0.2087 0.2521; 0.7129 0.7916 0.2520; 0.5291 0.4836 0.2309; 0.0292 0.5168 0.2309", "O": "0.5765 0.4119 0.7442; 0.0765 0.5883 0.7442; 0.9583 0.0722 0.7417; 0.4583 0.9281 0.7416; 0.9326 0.3967 0.6713; 0.4326 0.6036 0.6713; 0.9268 0.8928 0.6579; 0.4268 0.1075 0.6579; 0.0512 0.0759 0.5829; 0.5512 0.9245 0.5828; 0.5494 0.4262 0.5821; 0.0494 0.5741 0.5821; 0.9309 0.3978 0.5058; 0.4309 0.6024 0.5058; 0.4309 0.1024 0.4942; 0.9309 0.8978 0.4942; 0.0496 0.0743 0.4179; 0.5496 0.9261 0.4179; 0.5515 0.4244 0.4171; 0.0515 0.5760 0.4171; 0.4269 0.6075 0.3421; 0.9269 0.3928 0.3421; 0.4328 0.1036 0.3287; 0.9327 0.8967 0.3287; 0.4583 0.4282 0.2584; 0.9583 0.5722 0.2583; 0.0766 0.0883 0.2558; 0.5766 0.9120 0.2558", "Zr": "0.2547 0.2836 0.7077; 0.7547 0.7166 0.7077; 0.7592 0.2067 0.6227; 0.2592 0.7936 0.6227; 0.2558 0.2973 0.5421; 0.7558 0.7030 0.5421; 0.2558 0.7974 0.4579; 0.7558 0.2029 0.4579; 0.7593 0.7067 0.3773; 0.2593 0.2937 0.3773; 0.2548 0.7837 0.2924; 0.7548 0.2166 0.2923"}}, "notes_on_the_results": {"doubts": ["ZrO2's free Pbcn crystal isn't quite a minimum in r²SCAN+rVV10. ", "The bare film that its change counts from is only metastable, 0.59 J/m² over one that has left the phase, in r²SCAN+rVV10."]}, "run_times": ["a crystal's r²SCAN+rVV10 relaxation in VASP, with steps from PET-MAD, 10 runs (12 to 24 atoms): 274 to 1,537 s each on 16 vCPUs (AMD EPYC, Intel Xeon).", "a search of the faces with the learned potential PET-MAD, 6 runs (36 to 48 atoms): 157 to 939 s each on 16 vCPUs (AMD EPYC, Intel Xeon).", "a film's r²SCAN+rVV10 relaxation in VASP, with steps from PET-MAD, 10 runs (36 to 48 atoms): 553 to 1,000 s each on 16 vCPUs (AMD EPYC, Intel Xeon).", "relaxations with the learned potential PET-MAD, 8 runs (36 to 48 atoms): 17 to 112 s each on 8 vCPUs (AMD EPYC, Intel Xeon).", "a film's single points in VASP, in r²SCAN+rVV10, r²SCAN, PBEsol and the LDA, with Bader's charges by critic2, 2 runs (36 to 48 atoms): 607 to 831 s each on 16 vCPUs (AMD EPYC).", "a film's one-shot HSE06 single point in VASP, after one in r²SCAN+rVV10, 2 runs (36 to 48 atoms): 412 to 537 s each on 16 vCPUs (AMD EPYC, Intel Xeon).", "a film's HSE06 single point in VASP, after one in r²SCAN+rVV10, 2 runs (36 to 48 atoms): 1,801 to 3,637 s each on 32 vCPUs (Intel Xeon).", "a crystal's single points in VASP, in r²SCAN+rVV10, r²SCAN, PBEsol and the LDA, with Bader's charges by critic2 (12 atoms): 203 s on 8 vCPUs (AMD EPYC).", "a crystal's one-shot HSE06 single point in VASP, after one in r²SCAN+rVV10, 3 runs (12 atoms): 144 to 199 s each on 8 vCPUs (AMD EPYC).", "a crystal's HSE06 single point in VASP, after one in r²SCAN+rVV10 (12 atoms): 661 s on 16 vCPUs (AMD EPYC).", "a crystal's single points in VASP, in r²SCAN+rVV10, r²SCAN, PBEsol and the LDA, with Bader's charges by critic2, 2 runs (12 atoms): 179 to 256 s each on 16 vCPUs (AMD EPYC).", "a crystal's HSE06 single point in VASP, after one in r²SCAN+rVV10, 2 runs (12 atoms): 838 to 1,148 s each on 32 vCPUs (AMD EPYC).", "a crystal's r²SCAN+rVV10 relaxation in VASP, with steps from PET-MAD, 2 runs (12 atoms): 330 to 446 s each on 8 vCPUs (Intel Xeon).", "a molecule's r²SCAN+rVV10 relaxation in VASP, and its single points in the other functionals (3 atoms): 457 s on 16 vCPUs (AMD EPYC)."]}